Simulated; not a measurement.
{"formula": "MgS", "space_group": "Fm-3m", "property": "lattice thermal conductivity", "of": {"temperature_K": 600}, "method": {"name": "the phonons' Boltzmann equation with three-phonon, four-phonon and isotope scattering, and wave-like tunnelling between branches, on forces from r²SCAN", "program": "The DFT code, phono3py 4.13 and FourPhonon 1.3, with our own scripts for the force constants", "known_error": "In our test of r²SCAN near 300 K on 44 crystals that are bonded in three dimensions, it lay typically 13% above single crystals' measured values and 50% above polycrystals', and one in ten was off by a factor of 2."}, "notes": ["The conductivity is a mean over directions, for the perfect lattice as it is at 0 K, whether or not that survives to this temperature.", "The force constants were fitted to the forces in 72 randomly displaced supercells, with Born charges found by perturbation theory with r²SCAN.", "The strongest bonds set the cubic forces' share, which says little of a loosely held atom.", "The carriers' medians are weighted by the heat that each mode carries, and that of the free path needn't be the product of the other two. These medians follow whichever modes still carry the heat, so more scattering can raise them.", "Branches are counted from the lowest at each wavevector.", "The phonons' mesh has 9,261 wavevectors, and a listed mode's share of the heat is that of all its equivalent wavevectors together. The modes nearest Γ also stand for the longer waves that the mesh misses, so their shares, and those of the lowest frequencies, depend on the mesh. The four-phonon rates are sampled at random, so the lifetime and share of a mode that is scattered mostly that way can be far off.", "Tunnelling between branches is in the conductivity, and is left out of the shares of the heat and of the medians. Tunnelling isn't calculated again for any figure in grains, with one isotope or without four-phonon scattering.", "The grains' walls are taken to scatter every phonon.", "Wavevectors q are in the reciprocal axes of the conventional cell.", "The remaining notes are on the crystal's structure and ground state.", "The gap in r²SCAN is typically 20 to 30% too narrow, by our tests."], "caution": "Some of these results are doubtful; see the notes after them.", "values": {"conductivity_W_per_m_K": 7.1, "isotopically_pure_conductivity_W_per_m_K": 7.2, "conductivity_in_100_nm_grains_W_per_m_K": 5.4, "lattice_thermal_diffusivity_mm2_per_s": 3.1, "isochoric_heat_capacity_MJ_per_m3_K": 2.29, "heat_carriers": {"median_free_path_nm": 7.5, "median_speed_km_per_s": 4.1, "median_lifetime_ps": 2.0, "percent_of_heat_capacity_that_carries_half_the_heat": 3.3}, "frequency_below_which_heat_is_carried_cm-1": {"50%": 137, "90%": 250}, "percent_of_heat_by_frequency_cm-1": {"0 to 50": 24, "50 to 100": 15, "100 to 150": 17, "150 to 200": 22, "200 to 250": 13, "250 to 300": 6, "over 300": 4}, "percent_of_heat_by_branch": {"1": 25, "2": 31, "3": 30, "4": 6, "5": 4, "6": 4}, "modes_that_carry_the_most_heat": [{"branch": 3, "at": "q = (1/21, 1/21, 1/21)", "equivalent_wavevectors": 8, "frequency_cm-1": 41, "speed_km_per_s": 7.7, "lifetime_ps": 43, "percent_of_heat": 6.9}, {"branch": 2, "at": "q = (2/21, 0, 0)", "equivalent_wavevectors": 6, "frequency_cm-1": 29, "speed_km_per_s": 4.6, "lifetime_ps": 120, "percent_of_heat": 4.7}, {"branch": 1, "at": "q = (2/21, 0, 0)", "equivalent_wavevectors": 6, "frequency_cm-1": 29, "speed_km_per_s": 4.6, "lifetime_ps": 120, "percent_of_heat": 4.7}, {"branch": 2, "at": "q = (2/21, 2/21, 0)", "equivalent_wavevectors": 12, "frequency_cm-1": 40, "speed_km_per_s": 4.6, "lifetime_ps": 55, "percent_of_heat": 3.7}, {"branch": 2, "at": "q = (4/21, 2/21, 0)", "equivalent_wavevectors": 24, "frequency_cm-1": 63, "speed_km_per_s": 4.3, "lifetime_ps": 26, "percent_of_heat": 2.4}, {"branch": 1, "at": "q = (1/7, 1/21, 1/21)", "equivalent_wavevectors": 24, "frequency_cm-1": 46, "speed_km_per_s": 4.3, "lifetime_ps": 12, "percent_of_heat": 1.3}, {"branch": 3, "at": "q = (2/21, 2/21, 0)", "equivalent_wavevectors": 12, "frequency_cm-1": 66, "speed_km_per_s": 7.4, "lifetime_ps": 6.2, "percent_of_heat": 1.1}, {"branch": 3, "at": "q = (1/7, 1/21, 1/21)", "equivalent_wavevectors": 24, "frequency_cm-1": 77, "speed_km_per_s": 7.3, "lifetime_ps": 2.9, "percent_of_heat": 0.9}], "heat_capacity_weighted_anharmonic_linewidth_percent_of_frequency": 3.8, "that_linewidth_without_four_phonon_scattering_percent": 1.9, "cubic_forces_at_classical_thermal_displacements_percent_of_harmonic": 26, "four_phonon_percent_of_heat_carrying_phonons_scattering": 31, "tunnelling_percent_of_conductivity": 5}, "structure": {"cell": {"a": 5.204}, "sites": [["Mg", "4a", 0, 0, 0], ["S", "4b", 0.5, 0.5, 0.5]], "relaxed_in": "r²SCAN", "starting_structure": "a measured one from the Crystallography Open Database"}, "ground_state": {"method": "r²SCAN", "program": "dft", "energy_above_hull_meV_per_atom": 0, "magnetic_order": "none"}, "notes_on_the_results": {"notes": ["The conductivity would be 78% higher without four-phonon scattering, and unchanged in the relaxation-time approximation. The rise without four-phonon scattering is more than those collisions' share suggests, partly since it rests on modes with little other scattering, which are sampled coarsely.", "Our own correction for the longest sound waves, which phono3py's mesh samples poorly, gives 8% of the conductivity.", "A separate calculation of its harmonic spectrum, by frozen waves, found no imaginary mode at its own wavevectors.", "The remaining notes are on the crystal's structure and ground state.", "Learned potentials relaxed some other structures of this formula and put them higher, and DFT didn't calculate them, so one may still be lower."]}, "run_times": {"this_property": ["Drawing of randomly displaced supercells: 1 s on 4 vCPUs (AMD EPYC).", "r²SCAN single point, 74 runs: from 5 s (18 atoms, 20 k-points) to 81 s (30 atoms, 32 k-points) on 4 vCPUs, summing to 24 min.", "r²SCAN single point (32 atoms, 16 k-points): 2 s on one H100 GPU.", "r²SCAN single point (32 atoms, 16 k-points): 4 s on 16 vCPUs (AMD EPYC 9R45).", "r²SCAN DFPT permittivity and Born charges with their ground state (2 atoms, 6×6×6 k-mesh, 6×6×6 k-mesh for the field's response in a reduced basis): 7 s on 4 vCPUs (AMD EPYC).", "phono3py and FourPhonon, phonon Boltzmann transport with three-phonon scattering and randomly sampled four-phonon processes, after a fit of force constants to given forces (2 atoms, 9,261 three-phonon q-points): 2.0 min on 16 vCPUs (AMD EPYC).", "Together these used 2.1 vCPU-hours and 2 s of an H100."]}}